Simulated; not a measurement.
{"formula": "BaSbO2I", "space_group": "Cmcm", "property": "spin–orbit splittings at the band edges", "method": {"name": "r²SCAN with spin–orbit coupling", "program": "dft", "known_error": "In our tests on 11 semiconductors with no atom heavier than tellurium, r²SCAN's split-off energies were typically 5% under the measured ones (in Carrier and Wei, arXiv:cond-mat/0403409), while its gaps are usually too narrow, and its spin splittings have had only one test against measurement (Sakano et al., arXiv:1205.3005)."}, "notes": ["The bands, and so the gap, were made self-consistent with spin–orbit coupling, with no atom moved.", "The crystal has an inversion, which with time reversal keeps every level twofold, so no band's spins are split.", "Coordinates of k are in the reciprocal axes of the conventional cell.", "The remaining notes are on the crystal's structure and ground state.", "The gap in r²SCAN+rVV10 is typically 20 to 30% too narrow, by our tests."], "structure": {"cell": {"a": 6.032, "b": 14.195, "c": 5.642}, "sites": [["Ba", "4c", 0, 0.1075, 0.25], ["Sb", "4c", 0, 0.4369, 0.25], ["O", "8e", 0.2875, 0, 0], ["I", "4c", 0, 0.75, 0.25]], "relaxed_in": "r²SCAN+rVV10", "starting_structure": "a calculated one, made by putting other elements into a structure from the Materials Project or the Crystallography Open Database and relaxing it with the learned potential PET-OMat"}, "values": {"r²SCAN_gap_without_the_coupling_eV": 3.01, "r²SCAN_gap_with_the_coupling_eV": 2.98, "valence_top_at": "near k = (0.53, 0, 0.01)", "conduction_bottom_at": "near k = (0.28, 0, 0.01)", "valence_spin_splitting_meV": 0, "valence_spin_splitting_coefficient_α_eV_Å": 0, "conduction_spin_splitting_meV": 0, "conduction_spin_splitting_coefficient_α_eV_Å": 0}, "ground_state": {"method": "r²SCAN+rVV10", "program": "dft", "energy_above_hull_meV_per_atom": 0, "magnetic_order": "none"}, "notes_on_the_results": {"notes": ["Without the coupling, neither edge is a threefold level that lies clear of the other bands, so no split-off energy is given."]}, "run_times": {"this_property": ["r²SCAN single point, 2 runs (10 atoms): 7 s (36 k-points) and 12 s (160 k-points) on 4 vCPUs (Intel Xeon).", "r²SCAN single point with band energies, 3 runs (10 atoms, 36 k-points): from 10 s (bands at 20 k-points) to 15 s (bands at 64 k-points) on 4 vCPUs (AMD EPYC), summing to 36 s.", "r²SCAN+SOC single point with band energies (10 atoms, 36 k-points, with a search for the band edges over many further k-points): 13 s on 16 vCPUs (AMD EPYC).", "Together these used 7.1 vCPU-minutes."]}}